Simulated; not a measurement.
{"formula": "Au2SeS", "space_group": "Cm", "property": "Raman spectrum", "method": {"name": "harmonic modes at Γ, from force constants by displacements in r²SCAN+rVV10, and Born charges and Raman tensors by perturbation theory in r²SCAN, with Placzek's formula for a powder's areas at 532 nm and 300 K, off resonance", "program": "The DFT code, with our own scripts for the modes, their symmetries and their areas", "known_error": "In our tests on 40 insulators, half of 110 measured Raman lines were met within 1.4%, and nine in ten within 7%."}, "notes": ["Strongest means of largest area. Widths aren't calculated, and a narrow line may stand taller.", "Only a few kinds of bond are examined in naming a mode's motion, so it may also stretch others.", "Polar modes are given at their transverse frequencies, with only the Raman area that is scattered within about 15 cm⁻¹ of those. Their longitudinal and oblique waves scatter at other frequencies, and are left out of the lines, the total and the shares.", "Stability away from Γ wasn't calculated.", "The values leave out spin–orbit coupling."], "caution": "Some of these results are doubtful; see the notes after them.", "structure": {"cell": {"a": 8.284, "b": 3.59, "c": 6.262, "beta": 104.91}, "sites": [["Au", "2a", 0, 0, 0], ["Au", "2a", 0.4996, 0, 0.4857], ["Se", "2a", 0.1581, 0, 0.7236], ["S", "2a", 0.8529, 0, 0.2667]], "relaxed_in": "r²SCAN+rVV10", "starting_structure": "a calculated one from the Open Quantum Materials Database"}, "values": {"lines_allowed_by_symmetry": 9, "strongest_line_cm-1": null, "strongest_line_percent_of_area": null, "strongest_line_efficiency_1e-9_per_cm_per_sr": null, "total_efficiency_1e-9_per_cm_per_sr": null, "lines": [{"frequency_cm-1": 58, "symmetry": "A′", "area_percent_of_strongest": null, "kinetic_energy_and_motion": "Au 90%"}, {"frequency_cm-1": 71, "symmetry": "A″", "area_percent_of_strongest": null, "kinetic_energy_and_motion": "Au 89%"}, {"frequency_cm-1": 113, "symmetry": "A′", "area_percent_of_strongest": null, "kinetic_energy_and_motion": "Au 90%"}, {"frequency_cm-1": 196, "symmetry": "A′", "area_percent_of_strongest": null, "kinetic_energy_and_motion": "Se 74%, Au 17%; stretches Au–Se"}, {"frequency_cm-1": 197, "symmetry": "A″", "area_percent_of_strongest": null, "kinetic_energy_and_motion": "Se 74%, Au 16%; stretches Au–Se"}, {"frequency_cm-1": 226, "symmetry": "A′", "area_percent_of_strongest": null, "kinetic_energy_and_motion": "Se 78%, Au 21%; stretches Au–Se"}, {"frequency_cm-1": 295, "symmetry": "A″", "area_percent_of_strongest": null, "kinetic_energy_and_motion": "S 81%, Au 17%; stretches Au–S"}, {"frequency_cm-1": 296, "symmetry": "A′", "area_percent_of_strongest": null, "kinetic_energy_and_motion": "S 82%, Au 16%; stretches Au–S"}, {"frequency_cm-1": 336, "symmetry": "A′", "area_percent_of_strongest": null, "kinetic_energy_and_motion": "S 90%; stretches Au–S"}], "optical_modes_by_where_symmetry_allows_them": {"Raman and infrared": "6A′ + 3A″"}, "mean_electronic_permittivity": 12.61}, "ground_state": {"method": "r²SCAN+rVV10", "program": "dft", "energy_above_hull_meV_per_atom": 4, "magnetic_order": "none"}, "notes_on_the_results": {"notes": ["In r²SCAN+rVV10 the crystal has almost no gap, so any laser would be in resonance. So the lines' areas are unsettled, and nothing that rests on them counts as a value.", "By the unsettled areas, the line of largest area, at 197 cm⁻¹ and of symmetry A″, has an efficiency of 30701 × 10⁻⁹ per cm and steradian, and 26% of the area of all the transverse lines. Together, they have 119221 × 10⁻⁹ per cm and steradian.", "The line at 196 cm⁻¹ is 95% as strong as the strongest, so a small error could make them change places.", "A spectrum might not resolve the strongest and the line at 195.7 cm⁻¹. As one line, they would have an efficiency of 59969 × 10⁻⁹ per cm and steradian, but only vibrations that symmetry makes equal count as one line here.", "In the vibration at 197 cm⁻¹, with the largest move of an atom taken as 0.1 Å, the first-order changes of length include −0.02 to +0.02 Å for Au–S (2.31 to 2.39 Å long, and changing most at 2.39) and −0.09 to +0.09 Å for Au–Se (2.42 to 2.48 Å long, and changing most at 2.48).", "For the three strongest lines by the unsettled areas, the sites with at least 15% of the kinetic energy are: Se (74%) and Au2 (16%) in the A″ line at 197 cm⁻¹; Se (74%) in the A′ line at 196 cm⁻¹; Se (78%) in the A′ line at 226 cm⁻¹. An element's sites are numbered in the structure's order.", "With a least direct gap of only 1.12 eV in r²SCAN+rVV10, the Raman strengths are rough, and in our test a gap of 1.2 eV gave ZnO the wrong strongest line. They grow fast as a gap narrows, so any error in the gap shows in them, and a laser of 2.33 eV that is near the real gap, or above it, gives other strengths, by resonance.", "The remaining notes are on the crystal's structure and ground state.", "In r²SCAN+rVV10, a gap as narrow as this crystal's is often half the real one, or less."]}, "run_times": {"this_property": ["r²SCAN+rVV10 finite-difference Γ-point phonons with their ground state (4 atoms, 240 k-points): 36 s on 16 vCPUs (AMD EPYC).", "r²SCAN DFPT permittivity and Born charges with their ground state (4 atoms, 240 k-points, further k-points of its own for the field's response): 25 s on 16 vCPUs (AMD EPYC).", "r²SCAN DFPT Raman tensors and χ⁽²⁾ with their ground state (4 atoms, 196 k-points, 1,352-point k-mesh for the density and further k-points of its own for the field's response): 3.8 min on 16 vCPUs (AMD EPYC).", "Together these used 76 vCPU-minutes."]}}